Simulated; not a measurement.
{"formula": "Y2RuRh", "space_group": "P4/mmm", "property": "Bader charges", "method": {"name": "r²SCAN, with Bader's analysis of the density", "program": "our DFT code", "known_error": "In our tests on over 100 crystals, our DFT code's and VASP's mean charges of an element differed by 0.01 e in the median, and by about 0.3 e at most, in perchlorates, where our DFT code's match a calculation with all the electrons."}, "notes": ["A Bader charge is not an oxidation state: in a salt it's usually smaller, and in an alloy it also counts how the atoms share the space.", "Our own script averages the atoms' charges, and gives any maximum of the density on a bond between two like atoms of a non-metal or metalloid to those atoms.", "Electrons between the atoms, as in an electride, count as an atom's unless the density has a maximum there."], "values": {"mean_charges_e": {"Y": 1.55, "Ru": -1.59, "Rh": -1.52}, "mean_basin_volumes_Å3": {"Y": 14.4, "Ru": 25.0, "Rh": 24.9}}, "structure": {"cell": {"a": 3.408, "c": 6.781}, "sites": [["Y", "2g", 0, 0, 0.2467], ["Ru", "1c", 0.5, 0.5, 0], ["Rh", "1d", 0.5, 0.5, 0.5]], "relaxed_in": "r²SCAN", "starting_structure": "a calculated one from the Open Quantum Materials Database"}, "ground_state": {"method": "r²SCAN", "program": "our DFT code", "energy_above_hull_meV_per_atom": 3, "magnetic_order": "none"}, "run_times": {"this_property": ["Our DFT code, r²SCAN single point with Bader charges (4 atoms, 2,700 k-points): 16 s on 4 vCPUs (AMD EPYC)."]}}